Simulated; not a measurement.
{"formula": "Na3Pd3In2", "space_group": "P-62m", "property": "Bader charges", "method": {"name": "r²SCAN, with Bader's analysis of the density", "program": "our DFT code", "known_error": "In our tests on over 100 crystals, our DFT code's and VASP's mean charges of an element differed by 0.01 e in the median, and by about 0.3 e at most, in perchlorates, where our DFT code's match a calculation with all the electrons."}, "notes": ["A Bader charge is not an oxidation state: in a salt it's usually smaller, and in an alloy it also counts how the atoms share the space.", "Our own script averages the atoms' charges, and gives any maximum of the density on a bond between two like atoms of a non-metal or metalloid to those atoms.", "Electrons between the atoms, as in an electride, count as an atom's unless the density has a maximum there."], "structure": {"cell": {"a": 7.846, "c": 2.964}, "sites": [["Na", "3f", 0.2397, 0, 0], ["Pd", "3g", 0.5909, 0, 0.5], ["In", "2c", "1/3", "2/3", 0]], "relaxed_in": "r²SCAN", "starting_structure": "a calculated one from the Alexandria database"}, "values": {"mean_charges_e": {"Na": 0.74, "Pd": -0.97, "In": 0.34}, "mean_basin_volumes_Å3": {"Na": 10.4, "Pd": 29.1, "In": 19.8}}, "ground_state": {"method": "r²SCAN", "program": "our DFT code", "energy_above_hull_meV_per_atom": 28, "magnetic_order": "none"}, "run_times": {"this_property": ["Our DFT code, r²SCAN single point with Bader charges (8 atoms, 833 k-points): 40 s on 4 vCPUs (Intel Xeon)."]}}